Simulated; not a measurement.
{"formula": "Ba3SiF", "space_group": "C2/m", "property": "orbital make-up of the electronic states", "method": {"name": "r²SCAN+rVV10, with Löwdin's projections of the states", "program": "our DFT code", "known_error": "In our tests on 61 crystals, our DFT code and VASP agreed within 0.05 eV on a centre and 1 point on a share nine times in ten, but another choice of orbitals often changes a share by 10 to 60% of itself, and typically moves a centre by 0.1 eV, or by 0.3 for an early metal's d and 0.7 for a metal's p."}, "notes": ["Our DFT code projects the states on free atoms' orbitals, made orthogonal by Löwdin's method, and our own script averages over energy, so counts and shares are approximate.", "A shell's centre is the mean energy of the middle 80% of its filled states, over all its element's atoms, and its marks are the means around their 10% and 90% points. Its count includes its share of the bonds, so a formally empty shell has one too.", "What a shell has below the lowest energy that is counted, as in the 2s bands of N, O and F, is left out, so its count can be short.", "Energies are from the Fermi level, and states are counted down to −12 eV, or −17 for Ba 5p. A shell may have gaps between its marks, so its centre is a mean and needn't be a level. Weight in a distant band can pull a mark far out, and the centre too.", "Densities of states are of both spins, and are converged to about 5%, except beside narrow peaks and in dips. Those at the Fermi level are averaged over about 0.1 eV, so beside a steep edge they take in its tail.", "The rest of the states lies in shells that aren't named, such as most elements' outer s, or in no orbital, as between the atoms. Most metals' empty p shells aren't projected on, so their neighbours' counts and shares take in part of that weight.", "The empty d shell of Ba is projected on for the shares, and not for the counts.", "The d shell of Ba is wide enough to take in part of the neighbours' states, so its weight at the Fermi level can be too high.", "These states are calculated without spin–orbit coupling, which would split Ba 5p.", "The remaining notes are on the crystal's structure and ground state.", "r²SCAN+rVV10 can give a metal moments that are too large, or that the real one lacks, and can choose the wrong order."], "caution": "The crystal's structure or ground state is in some doubt; see the notes after the results.", "structure": {"cell": {"a": 14.701, "b": 4.885, "c": 12.144, "beta": 123.17}, "sites": [["Ba", "4i", 0.1116, 0, 0.4275], ["Ba", "4i", 0.3444, 0, 0.1583], ["Ba", "4i", 0.3676, 0, 0.8363], ["Si", "4i", 0.0485, 0, 0.9351], ["F", "4i", 0.325, 0, 0.5921]], "relaxed_in": "r²SCAN+rVV10", "starting_structure": "a calculated one from the Alexandria database"}, "values": {"filled_shells": {"Ba 5p": {"electrons_per_atom": 6.0, "centre_eV": -14.39, "lower_mark_eV": -14.8, "upper_mark_eV": -13.9}, "Si 3p": {"electrons_per_atom": 3.8, "centre_eV": -1.48, "lower_mark_eV": -2.8, "upper_mark_eV": -0.6}, "F 2p": {"electrons_per_atom": 5.7, "centre_eV": -7.19, "lower_mark_eV": -7.4, "upper_mark_eV": -7.0}}, "states_at_the_fermi_level_per_eV_per_atom": 0.32, "mean_states_per_eV_per_atom_in_ranges_from_the_fermi_level": {"−1.5 to 0 eV": 0.58, "−0.3 to 0 eV": 0.48, "0 to 0.3 eV": 0.34, "0 to 1.5 eV": 0.81}, "shares_at_the_fermi_level_percent": {"Ba 5d": 75, "Si 3p": 8, "F 2p": 1, "the rest": 16}, "states_at_the_fermi_level_per_eV_per_atom_of_its_element": {"Ba 5d": 0.4, "Si 3p": 0.13, "F 2p": 0.012}}, "ground_state": {"method": "r²SCAN+rVV10", "program": "our DFT code", "energy_above_hull_meV_per_atom": 96, "magnetic_order": "ferromagnetic", "kind_of_order_is_decided_in_this_method": false}, "notes_on_the_results": {"notes": ["Within 1.5 eV of the Fermi level the density of states, per eV and atom and averaged over about 0.1 eV, is highest (1.15) at +1.10 eV. Within 1.5 eV of the Fermi level it is lowest (0.29) at +0.05 eV.", "The remaining notes are on the crystal's structure and ground state.", "The crystal's strongest bonds, judged by their lengths, formed layers before its relaxation, and now form a three-dimensional network.", "The magnetic order is undecided, since a rougher run with opposed spins, which are slight within the atomic spheres, ended near or below parallel spins and wasn't followed up."]}, "run_times": {"this_property": ["Our DFT code, r²SCAN+rVV10 single point with density of states, 2 runs (10 atoms, 8×8×8 k-mesh, 15×15×15 k-mesh for the density of states, spin-polarised): 3.0 to 7.6 min each on 16 vCPUs.", "Of these, the runs added for the analysis of the shells (methods run: r²SCAN+rVV10) used 2.0 vCPU-hours.", "Of these, the runs added for the analysis of the Fermi level (methods run: r²SCAN+rVV10) used 49 vCPU-minutes.", "A calculation may also rest on runs that weren't added for it."]}}